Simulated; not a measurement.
{"formula": "Zr2TiSn", "space_group": "P4/mmm", "property": "Bader charges", "method": {"name": "r²SCAN, with Bader's analysis of the density", "program": "our DFT code", "known_error": "In our tests on over 100 crystals, our DFT code's and VASP's mean charges of an element differed by 0.01 e in the median, and by about 0.3 e at most, in perchlorates, where our DFT code's match a calculation with all the electrons."}, "notes": ["A Bader charge is not an oxidation state: in a salt it's usually smaller, and in an alloy it also counts how the atoms share the space.", "Our own script averages the atoms' charges, and gives any maximum of the density on a bond between two like atoms of a non-metal or metalloid to those atoms.", "Electrons between the atoms, as in an electride, count as an atom's unless the density has a maximum there.", "The values leave out spin–orbit coupling.", "The remaining notes are on the crystal's structure and ground state.", "r²SCAN can give a metal moments that are too large, or that the real one lacks, and can choose the wrong order."], "values": {"mean_charges_e": {"Zr": 0.59, "Ti": 0.52, "Sn": -1.7}, "mean_basin_volumes_Å3": {"Zr": 19.5, "Ti": 16.0, "Sn": 30.2}}, "structure": {"cell": {"a": 4.505, "c": 4.197}, "sites": [["Zr", "2e", 0, 0.5, 0.5], ["Ti", "1a", 0, 0, 0], ["Sn", "1c", 0.5, 0.5, 0]], "relaxed_in": "r²SCAN", "starting_structure": "a calculated one from the Alexandria database"}, "ground_state": {"method": "r²SCAN", "program": "our DFT code", "energy_above_hull_meV_per_atom": 68, "magnetic_order": "antiferromagnetic"}, "run_times": {"this_property": ["Our DFT code, r²SCAN single point with Bader charges (8 atoms, 1,568 k-points, spin-polarised): 6.1 min on 16 vCPUs (AMD EPYC)."]}}